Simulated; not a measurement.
{"formula": "Zr6Bi2Te", "space_group": "Amm2", "property": "relaxed structure and formation energy", "method": {"name": "r²SCAN", "program": "dft", "known_error": "On compounds other than oxides and halides in our tests, it missed measured formation enthalpies by 0.06 eV per atom and volumes by 1.6% on average. Its competing phases and elements may have used any of our builds. Put on one zero, their energies agreed within 0.13 meV per atom in nine of ten, but about one magnetic run in fifty ended in another state."}, "notes": ["The values with spin–orbit coupling rest on a further run, with no atom moved. All the others leave it out. In our tests on four compounds of Pb, formation energies lay 0.12 eV per atom below measured enthalpies on average without the coupling, and 0.03 below with it.", "The hull is built from a list of measured and predicted phases of these elements, in the same method. Most of those were relaxed by a learned potential and then loosely by DFT, which in a few left the potential's cell as it was.", "In our tests the cohesive energies of 22 transition metals missed by 0.4 eV per atom on average, and a compound carries its elements' errors in proportion.", "Without spin–orbit coupling, which lowers free atoms of Tl, Pb, Bi and Po, the cohesive energy is too high.", "The states at the Fermi level are averaged over about 0.1 eV.", "A label such as Zr1 counts that element's sites, in the structure's order.", "Our list of phases has no other structure of this formula, so none was compared."], "values": {"formation_energy_eV_per_atom": -0.472, "energy_above_hull_meV_per_atom": 53, "cohesive_energy_eV_per_atom": 5.02, "band_gap_eV": 0.0, "states_at_fermi_level_per_eV_per_atom": 0.74, "unenhanced_sommerfeld_coefficient_mJ_per_K2_per_mol_of_atoms": 1.74, "density_g_per_cm3": 8.57, "volume_Å3_per_atom": 23.52, "magnetic_order": "none", "formation_energy_with_spin_orbit_eV_per_atom": -0.449, "band_gap_with_spin_orbit_eV": 0.0, "states_at_fermi_level_with_spin_orbit_per_eV_per_atom": 0.74, "dimensions_of_bonding": 3, "is_polar": true, "nearest_neighbours_Å": {"Zr–Te": 2.8, "Zr–Bi": 2.96}, "neighbours": {"Zr1": "2 Te at 2.80 Å, 2 Bi at 2.96 Å and 8 Zr (2 at 3.19, 4 at 3.36 and 2 at 3.67 Å)", "Zr2": "4 Bi at 3.15 Å, 6 Zr (2 at 3.19 and 4 at 3.33 Å) and 1 Te at 3.52 Å", "Zr3": "2 Te at 2.85 Å, 2 Bi at 3.00 and 3.01 Å and 8 Zr at 3.12 to 3.67 Å", "Zr4": "1 Te at 3.01 Å, 4 Bi (2 at 3.07 and 2 at 3.10 Å) and 6 Zr (2 at 3.36, 2 at 3.41 and 2 at 3.55 Å)", "Bi": "9 Zr at 2.96 to 3.15 Å", "Te": "9 Zr (8 at 2.80 to 3.01 and 1 at 3.52 Å)"}, "shortest_distances_of_other_pairs_Å": {"Bi–Bi": 3.94}, "lowest_mixture_of_other_formulas": [{"formula": "Zr2Bi", "space_group": "I4/mmm", "share_of_atoms": 0.667, "formation_energy_eV_per_atom": -0.416, "structure_is_by_analogy": true}, {"formula": "Zr3Te", "space_group": "I-4", "share_of_atoms": 0.191, "formation_energy_eV_per_atom": -0.577, "structure_is_from": "the Materials Project"}, {"formula": "Zr5Te4", "space_group": "I4/m", "share_of_atoms": 0.143, "formation_energy_eV_per_atom": -0.961, "structure_is_from": "the Materials Project"}], "energy_above_that_mixture_meV_per_atom": 53}, "structure": {"cell": {"a": 3.939, "b": 13.403, "c": 8.018}, "sites": [["Zr", "2a", 0, 0, 0], ["Zr", "2b", 0.5, 0, 0.3133], ["Zr", "4d", 0, 0.1164, 0.5858], ["Zr", "4e", 0.5, 0.1984, 0.9282], ["Bi", "4d", 0, 0.1759, 0.2238], ["Te", "2b", 0.5, 0, 0.7524]], "relaxed_in": "r²SCAN", "before_relaxation": {"source": "a calculated one from the Alexandria database", "space_group": "Amm2", "cell": {"a": 3.938, "b": 13.439, "c": 8.069}, "sites": [["Zr", "2a", 0, 0, 0], ["Zr", "2b", 0.5, 0, 0.3142], ["Zr", "4d", 0, 0.1166, 0.5856], ["Zr", "4e", 0.5, 0.198, 0.9288], ["Bi", "4d", 0, 0.1758, 0.2245], ["Te", "2b", 0.5, 0, 0.7523]]}}, "notes_on_the_results": {"notes": ["DFT reaches this structure both by itself and after a learned potential has taken the relaxation's first steps. No distortion of lower symmetry was looked for, except any that an order of spins or orbitals brings, so the crystal may be unstable against one.", "The formation energy is relative to ω-Zr (lower in r²SCAN than its usual form), rhombohedral Bi and trigonal Te.", "No lower state came from starting with parallel or opposed spins. The relaxation ended with a net 0.12 μB in its cell of 9 atoms, which counts as only a trace, so the final run had no spin."]}, "run_times": {"relaxation_and_ground_state": ["The learned potential PET-MAD, first guess at the structure, which DFT may not use (9 atoms): 13 s on 4 vCPUs (AMD EPYC).", "r²SCAN single point, 12 runs (9 atoms): from 14 s (150 k-points, light settings) to 41 s (150 k-points, spin-polarised, light settings) on 4 vCPUs (AMD EPYC), summing to 5.8 min.", "r²SCAN single point (18 atoms, 75 k-points, spin-polarised, light settings): 27 s on 16 vCPUs (AMD EPYC).", "r²SCAN relaxation, 4 runs (9 atoms, spin-polarised): from 39 s (64 k-points, 6 steps) to 60 s (168 k-points, 10 steps) on 16 vCPUs (AMD EPYC), summing to 3.2 min.", "r²SCAN single point with band energies (9 atoms, 224 k-points, bands at 188 k-points): 14 s on 16 vCPUs (AMD EPYC).", "r²SCAN single point with density of states (9 atoms, 96 k-points, 768-point k-mesh for the density of states): 11 s on 16 vCPUs (AMD EPYC).", "r²SCAN+SOC single point with density of states (9 atoms, 96 k-points, 768-point k-mesh for the density of states): 37 s on 16 vCPUs (AMD EPYC).", "Together these used 99 vCPU-minutes."]}}